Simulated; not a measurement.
{"material": "amorphous SiO₂/largely crystalline HfO₂ with an oxide layer of 50% V and 50% W", "family": "dipole layers between amorphous silica and largely crystalline hafnia", "design": {"dopant": "V", "codopant": "W", "share": 50}, "added_cations_1e14_per_cm2": {"V": 3.63, "W": 3.63}, "method": "Learned potentials made this structure. NEP89 quenched the two films, and PET-MAD relaxed them, and then, with every mass set to 25 u, melted the middle of the stack at 5000 K, held it at 3200 K for 4.5 ps, cooled it to 1400 K in 9 ps and then to 100 K, and relaxed it. r²SCAN at 500 eV (PAW, Γ point, dipole correction) then relaxed it for up to 12 steps, towards 0.12 eV/Å. Atoms tagged 0 stayed where the potentials put them, and those tagged 2 moved as one body. The undoped stacks' and crystalline oxides' values were calculated beforehand in the DFT code, with the same PAW files. A threshold shift is the vacuum step of a blank, which is the same stack with a layer of HfO₂, less this stack's. Each film's order is measured by the strongest Bragg peak of its outermost 12 cations, which is 1 in a perfect crystal. With only that many atoms, even a glass has a sizeable peak by chance. They are mostly atoms that are held during the melt, so either film can be less ordered nearer the layer. A cell counts only if a chain of bonds to oxygen joins the silica to the hafnia. By our own rule, a bond is within 1.25 times the sum of two covalent radii, or 3.1 Å for Ag, Cd, Hg, Tl, Pb, Bi and Po. This test wasn't applied to the blank's cells, or to those of the check against measurements.", "check_against_measurements": "This method missed its check: for six elements, differences between mean shifts were 0.32 V off, where 0.25 was allowed and predicting no change gives 0.44. That supports a large change's direction, and not its size. The other quantities are unchecked. No measured shift was compared for V. No measured shift was compared for W.", "limits": "There is no silicon channel, gate metal or fixed charge, and the layer was put at the interface by hand. The potentials have no explicit long-range electrostatics. PET-MAD's energies favour large dipoles more than r²SCAN's do, so it probably exaggerates differences between layers. The slab's free faces can set its gap. The melt's height is fixed by an assumed volume for each oxide, which the added thickness mostly repeats.", "zero_of_the_shifts": "The blank only adds HfO₂ to HfO₂, which should shift nothing, yet its vacuum step lies 0.26 ± 0.05 V from that of the stack with no layer, for an unknown cause. So the zero of these shifts is unsure by about that much, and those from the blank were mostly more negative than the measured ones. This layer's mean shift is negative from the blank and positive from the stack with no layer, so the calculation doesn't show which way it moves a threshold.", "threshold_shift_of_all_cells_V": {"mean": -0.227, "standard_error": 0.069, "cells": 107, "mean_from_the_stack_with_no_layer": 0.031}, "r2SCAN": {"vacuum_step_hafnia_less_silica_eV": -1.546, "slab_gap_eV": 1.708, "highest_filled_state_shares": {"O": 0.94, "Si": 0.0, "Hf": 0.05, "V": 0.0, "W": 0.01}, "lowest_empty_state_shares": {"O": 0.23, "Si": 0.0, "Hf": 0.0, "V": 0.72, "W": 0.05}, "threshold_shift_V": 0.27, "largest_force_left_eV_per_angstrom": 0.07, "dopants": {"V": {"effective_coordination_number": 3.63, "oxygen_bond_angstrom": 1.71, "share_of_its_oxygens_on_Si": 0.06, "share_of_its_oxygens_on_Hf": 0.44}, "W": {"effective_coordination_number": 4.24, "oxygen_bond_angstrom": 1.811, "share_of_its_oxygens_on_Si": 0.06, "share_of_its_oxygens_on_Hf": 0.5}}, "strongest_Bragg_peak_of_the_outermost": {"Hf": 1.0, "Si": 0.65}, "fewest_bonds_to_cut_to_part_the_films": 4, "Si_O_Si_bridges": 46, "oxygens_on_one_Si": 4, "O_O_bonds": 0}, "structure_from_the_learned_potentials": {"cell_angstrom": [10.5, 10.5, 31.0], "elements": "O O O O O O Si O Si Si Si O O O O O Si Si Si O O O O O O Si Si Si O O O Si O O O O Si O O O O Si O O O O Si Si O O Si Si O O Si O O O O O Si Si Si Si O O O Si O O O Si O O Hf O O Hf Hf Hf O O O Hf O O O O Hf O O O Hf O O Hf O O O O Hf O Hf O O Hf O O O O O O Hf Hf Hf O Hf Hf O O O Hf Hf O Hf O O O Hf O Hf O O O O O O O O Hf Hf O O Hf O O O O O O O O V W V O O O O O O O O W V W W O O V O O O O", "tags": "010001100100101110101101100111011110100001101111011100001100000110101010222211121121122122122121222111221222211122111111122211121211212121222211111111111111111111111111111111", "positions_angstrom": [[2.609, 7.785, 8.469], [7.145, 4.682, 11.356], [5.663, 5.964, 8.686], [4.306, 8.141, 6.521], [8.296, 1.01, 6.357], [8.612, 8.364, 11.872], [7.736, 10.227, 13.994], [8.242, 5.737, 7.681], [5.286, 4.387, 8.62], [8.418, 3.69, 11.221], [10.488, 8.053, 6.635], [6.395, 3.799, 7.61], [5.531, 2.891, 12.475], [2.153, 3.563, 5.901], [5.125, 3.771, 10.087], [1.451, 9.885, 9.363], [0.614, 4.617, 12.01], [8.825, 5.439, 6.194], [1.303, 8.273, 9.217], [3.838, 4.085, 7.958], [5.51, 0.959, 10.716], [0.675, 8.629, 12.771], [0.274, 1.742, 6.191], [6.626, 0.429, 13.023], [1.173, 5.972, 12.67], [6.728, 1.001, 6.688], [0.624, 3.317, 6.435], [4.748, 7.049, 12.562], [7.736, 7.012, 9.932], [10.051, 10.358, 10.988], [6.477, 1.127, 8.315], [5.964, 0.068, 9.445], [1.247, 3.312, 12.769], [7.086, 9.57, 10.08], [8.775, 9.46, 19.611], [6.797, 8.0, 7.705], [0.275, 3.408, 9.512], [1.538, 8.068, 6.117], [9.853, 0.628, 8.385], [2.889, 5.972, 6.446], [6.051, 10.086, 6.264], [1.622, 7.453, 12.151], [0.834, 1.954, 9.98], [4.785, 4.361, 5.541], [5.891, 7.828, 11.685], [1.006, 4.51, 10.45], [6.378, 1.592, 11.945], [0.288, 0.459, 9.695], [9.567, 6.902, 5.897], [9.165, 3.542, 9.782], [9.82, 9.386, 12.262], [7.299, 8.203, 10.939], [9.976, 4.324, 5.865], [4.895, 9.647, 8.585], [7.15, 6.618, 8.498], [6.222, 2.207, 5.704], [10.182, 3.893, 14.884], [1.204, 7.488, 10.596], [7.487, 4.775, 5.432], [0.604, 3.731, 7.989], [3.409, 4.463, 6.424], [5.507, 8.925, 7.267], [6.265, 3.812, 5.99], [5.588, 4.243, 11.562], [3.228, 7.636, 12.349], [0.049, 7.833, 8.286], [7.857, 2.194, 11.556], [2.859, 7.511, 6.885], [9.515, 4.39, 12.199], [9.984, 9.557, 6.286], [9.245, 10.329, 13.439], [9.77, 0.587, 6.778], [8.876, 3.595, 23.554], [1.883, 8.846, 23.561], [7.126, 10.259, 24.04], [3.626, 1.2, 25.568], [10.496, 9.988, 22.002], [3.686, 0.499, 19.866], [5.112, 3.258, 21.403], [5.378, 2.347, 25.142], [0.037, 7.584, 21.101], [1.856, 10.293, 20.018], [3.631, 8.891, 25.52], [1.769, 3.327, 21.53], [7.658, 7.049, 18.549], [1.879, 6.124, 23.752], [7.129, 6.45, 25.564], [8.809, 4.729, 19.868], [7.127, 5.009, 24.038], [1.878, 3.596, 23.557], [5.133, 7.125, 14.12], [5.381, 3.593, 23.555], [3.627, 10.259, 24.043], [2.538, 7.34, 20.555], [8.877, 8.844, 23.558], [6.922, 5.734, 20.122], [0.129, 6.45, 25.566], [5.376, 0.872, 23.754], [7.128, 1.201, 25.564], [3.525, 9.019, 18.402], [8.838, 3.519, 18.164], [5.152, 7.194, 20.012], [8.877, 2.347, 25.139], [3.629, 3.642, 25.514], [7.803, 6.084, 15.498], [1.88, 7.595, 25.144], [1.878, 0.874, 23.753], [0.127, 1.202, 25.566], [3.63, 6.448, 25.564], [5.502, 9.904, 19.92], [5.53, 4.442, 15.367], [0.037, 2.416, 21.604], [0.128, 10.261, 24.042], [3.628, 5.009, 24.038], [8.966, 8.698, 21.539], [7.039, 2.217, 21.693], [7.038, 0.849, 20.152], [1.061, 6.153, 20.0], [7.221, 4.804, 21.921], [7.306, 7.459, 21.326], [5.388, 1.774, 16.667], [5.379, 7.596, 25.14], [1.878, 2.347, 25.142], [0.127, 8.892, 25.517], [5.583, 8.658, 21.431], [3.356, 2.016, 21.22], [1.905, 3.727, 16.414], [8.878, 0.871, 23.752], [1.707, 8.993, 21.408], [5.376, 8.844, 23.555], [6.396, 7.53, 15.527], [7.188, 10.002, 21.851], [5.379, 6.121, 23.749], [0.538, 5.031, 21.693], [7.125, 8.892, 25.514], [3.082, 5.947, 15.462], [7.128, 3.643, 25.516], [0.047, 7.3, 18.532], [0.125, 3.643, 25.513], [0.128, 5.011, 24.039], [8.878, 7.596, 25.143], [8.879, 6.123, 23.752], [0.157, 2.466, 17.924], [8.767, 3.312, 21.421], [5.382, 1.886, 19.756], [7.735, 2.926, 16.554], [3.531, 4.512, 21.999], [8.809, 8.76, 16.699], [2.75, 1.748, 18.377], [4.256, 4.009, 17.444], [3.175, 3.432, 14.424], [7.304, 0.472, 18.086], [6.546, 0.4, 16.63], [1.284, 3.045, 14.604], [1.725, 3.012, 18.079], [5.344, 4.613, 20.083], [2.538, 6.254, 18.324], [9.755, 5.074, 17.252], [1.66, 4.063, 19.505], [5.046, 6.991, 17.208], [3.712, 9.726, 21.797], [1.076, 1.39, 14.836], [4.721, 5.471, 12.117], [9.003, 8.171, 18.301], [9.462, 5.483, 15.596], [5.998, 3.551, 16.852], [3.936, 7.334, 18.577], [7.703, 0.6, 15.369], [8.531, 2.172, 19.65], [3.608, 4.501, 15.744], [7.309, 8.724, 14.285], [6.868, 4.528, 18.148], [10.439, 6.651, 15.206], [5.844, 9.404, 16.418]]}, "structure_after_r2SCAN": {"cell_angstrom": [10.5, 10.5, 31.0], "elements": "O O O O O O Si O Si Si Si O O O O O Si Si Si O O O O O O Si Si Si O O O Si O O O O Si O O O O Si O O O O Si Si O O Si Si O O Si O O O O O Si Si Si Si O O O Si O O O Si O O Hf O O Hf Hf Hf O O O Hf O O O O Hf O O O Hf O O Hf O O O O Hf O Hf O O Hf O O O O O O Hf Hf Hf O Hf Hf O O O Hf Hf O Hf O O O Hf O Hf O O O O O O O O Hf Hf O O Hf O O O O O O O O V W V O O O O O O O O W V W W O O V O O O O", "tags": "010001100100101110101101100111011110100001101111011100001100000110101010222211121121122122122121222111221222211122111111122211121211212121222211111111111111111111111111111111", "positions_angstrom": [[2.609, 7.785, 8.469], [7.166, 4.705, 11.378], [5.663, 5.964, 8.686], [4.306, 8.141, 6.521], [8.296, 1.01, 6.357], [8.561, 8.402, 11.938], [7.742, 10.393, 14.151], [8.242, 5.737, 7.681], [5.286, 4.387, 8.62], [8.426, 3.699, 11.232], [10.488, 8.053, 6.635], [6.395, 3.799, 7.61], [5.531, 2.929, 12.489], [2.153, 3.563, 5.901], [5.134, 3.818, 10.108], [1.42, 9.878, 9.396], [0.614, 4.611, 12.106], [8.825, 5.439, 6.194], [1.302, 8.269, 9.225], [3.838, 4.085, 7.958], [5.524, 0.955, 10.745], [0.637, 8.671, 12.776], [0.274, 1.742, 6.191], [6.641, 0.534, 13.124], [1.099, 6.025, 12.716], [6.728, 1.001, 6.688], [0.624, 3.317, 6.435], [4.748, 7.088, 12.65], [7.707, 7.026, 9.95], [9.993, 10.381, 11.009], [6.477, 1.127, 8.315], [5.962, 0.073, 9.455], [1.239, 3.428, 13.054], [7.076, 9.57, 10.09], [8.737, 9.696, 20.078], [6.797, 8.0, 7.705], [0.296, 3.419, 9.535], [1.538, 8.068, 6.117], [9.853, 0.628, 8.385], [2.889, 5.972, 6.446], [6.051, 10.086, 6.264], [1.596, 7.488, 12.182], [0.813, 1.946, 9.994], [4.785, 4.361, 5.541], [5.876, 7.866, 11.747], [1.051, 4.443, 10.556], [6.373, 1.623, 11.974], [0.256, 0.456, 9.715], [9.567, 6.902, 5.897], [9.189, 3.593, 9.797], [9.765, 9.439, 12.309], [7.274, 8.215, 10.969], [9.976, 4.324, 5.865], [4.895, 9.647, 8.585], [7.15, 6.618, 8.498], [6.222, 2.207, 5.704], [10.197, 4.264, 15.16], [1.232, 7.491, 10.612], [7.487, 4.775, 5.432], [0.604, 3.731, 7.989], [3.409, 4.463, 6.424], [5.507, 8.925, 7.267], [6.265, 3.812, 5.99], [5.604, 4.285, 11.586], [3.205, 7.635, 12.43], [0.049, 7.833, 8.286], [7.841, 2.21, 11.531], [2.859, 7.511, 6.885], [9.524, 4.332, 12.248], [9.984, 9.557, 6.286], [9.23, 10.396, 13.502], [9.77, 0.587, 6.778], [8.875, 3.765, 24.039], [1.882, 9.016, 24.046], [7.125, 10.43, 24.524], [3.625, 1.37, 26.053], [10.48, 10.182, 22.484], [3.676, 0.734, 20.297], [5.134, 3.463, 21.854], [5.377, 2.517, 25.627], [-0.012, 7.812, 21.482], [1.872, 10.494, 20.468], [3.631, 9.061, 26.004], [1.792, 3.585, 21.981], [7.765, 7.233, 19.1], [1.878, 6.294, 24.236], [7.128, 6.621, 26.048], [8.785, 4.877, 20.334], [7.127, 5.18, 24.523], [1.878, 3.766, 24.042], [5.139, 7.21, 14.215], [5.38, 3.763, 24.04], [3.626, 10.429, 24.528], [2.547, 7.579, 21.099], [8.877, 9.014, 24.042], [6.964, 5.946, 20.622], [0.128, 6.62, 26.05], [5.376, 1.042, 24.238], [7.127, 1.371, 26.049], [3.598, 9.286, 18.788], [8.821, 3.708, 18.605], [5.184, 7.447, 20.38], [8.876, 2.518, 25.624], [3.628, 3.812, 25.998], [7.795, 6.355, 15.789], [1.879, 7.765, 25.628], [1.878, 1.044, 24.238], [0.126, 1.372, 26.051], [3.629, 6.619, 26.049], [5.465, 10.122, 20.406], [5.538, 4.645, 15.876], [0.05, 2.673, 22.066], [0.127, 10.431, 24.527], [3.628, 5.18, 24.522], [8.948, 8.916, 22.01], [7.023, 2.351, 22.113], [7.026, 1.02, 20.515], [1.134, 6.43, 20.434], [7.229, 4.955, 22.404], [7.276, 7.644, 21.838], [5.348, 1.931, 16.977], [5.378, 7.766, 25.624], [1.877, 2.517, 25.626], [0.126, 9.062, 26.002], [5.567, 8.87, 21.909], [3.378, 2.246, 21.64], [1.897, 3.974, 16.78], [8.877, 1.041, 24.236], [1.71, 9.223, 21.89], [5.376, 9.014, 24.039], [6.326, 7.736, 15.676], [7.166, 10.185, 22.312], [5.378, 6.292, 24.234], [0.638, 5.296, 22.103], [7.125, 9.063, 25.999], [3.162, 6.207, 15.96], [7.127, 3.814, 26.0], [0.11, 7.561, 18.924], [0.124, 3.813, 25.997], [0.127, 5.181, 24.524], [8.878, 7.766, 25.627], [8.878, 6.293, 24.236], [0.183, 2.771, 18.364], [8.735, 3.452, 21.877], [5.41, 2.126, 20.111], [7.651, 2.949, 17.13], [3.557, 4.703, 22.477], [8.746, 8.964, 17.159], [2.728, 1.965, 18.8], [4.174, 4.122, 17.886], [3.141, 3.798, 14.736], [7.203, 0.561, 18.418], [6.583, 0.632, 16.876], [1.268, 3.357, 14.911], [1.77, 3.278, 18.485], [5.372, 4.848, 20.562], [2.666, 6.534, 18.784], [9.648, 5.292, 17.62], [1.736, 4.311, 19.91], [5.156, 7.28, 17.499], [3.706, 9.95, 22.298], [1.035, 1.721, 15.246], [4.766, 5.511, 12.198], [9.038, 8.412, 18.759], [9.452, 5.792, 15.984], [5.932, 3.717, 17.367], [4.076, 7.614, 18.895], [7.704, 0.796, 15.515], [8.532, 2.333, 20.062], [3.61, 4.719, 16.15], [7.322, 8.889, 14.487], [6.841, 4.747, 18.575], [10.448, 6.978, 15.707], [5.849, 9.671, 16.536]]}, "notes_on_the_results": {"note": "This is one small cell. Its step scatters from cell to cell by 0.6 to 1.2 V, depending on the layer, so only the mean of many is a prediction. A state's shares are as the DFT code divides it among the atoms, and another division would give other shares. In 26 of the 107 cells in the mean, cutting 3 bonds or fewer would part the two films. The other 81 have a mean shift of −0.27 ± 0.08 V."}, "run_times": ["melt and quench of 2 cells with the learned potential PET-MAD, 64 runs (174 atoms): 2,150 to 5,982 s each on 4 vCPUs (AMD EPYC, Intel Xeon).", "r²SCAN relaxation, 128 runs (174 atoms): 134 to 1,128 s each on 16 vCPUs (AMD EPYC, Intel Xeon).", "HSE06 single point (174 atoms): 727 s on 16 vCPUs (AMD EPYC)."]}